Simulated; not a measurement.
{"fragment": "P2", "formula": "P2", "face": "IrSi(011)", "about": "Part of a survey of atoms and small clusters of C, B, Si and P, some with N or O, which a precursor or co-reactant might leave in the thermal atomic layer deposition of IrSi on itself. The slab was cut from the crystal at rev-vdW-DF2's lattice (a = 5.556, b = 3.295, c = 6.265 Å), and is 7.4 Å thick, with its lowest 50% of atoms held and Si outermost. In rev-vdW-DF2 it had the lowest surface energy, by only 1 to 3%, of 38 endings of 9 low-index faces that aren't polar, each in its smallest cell, at chemical potentials midway between those of the film's equilibria with its two neighbouring solids. In rev-vdW-DF2's tests of this slab with Cl, CO and an adatom, a finer k-mesh than the energies' moved an energy of adsorption by up to 0.03 eV (1.6%), and more held layers by 0.07 eV (4.1%), where the percentages are of those energies' mean size.", "method": "Plane-wave PAW DFT. rev-vdW-DF2 made the structures and vibrations, from starts that learned potentials proposed, and r²SCAN+rVV10, optB88-vdW and RPBE are single points on those structures. optB88-vdW is close kin to rev-vdW-DF2, so their agreement shows little, and RPBE has no dispersion, so it binds large fragments too weakly. A star marks what is adsorbed. Each fragment is alone in its cell on a clean face, where a film that grows is crowded and rough. Energies are electronic, with no zero-point energy unless they say so. The slab is Ir48Si48, with its lowest 48 atoms held, in a cell of 1.57 nm² by 22.5 Å, with a dipole correction. Its k-mesh is 2×2 shifted for structures and 2×2 shifted for energies, which are extrapolated from a Gaussian smearing of 0.2 eV. Each energy had a search for lower electronic states. rev-vdW-DF2's also tested for a magnet, and the other methods have spin only where it found one. Free molecules and solids were relaxed in rev-vdW-DF2 too, in cells and meshes of their own, and each method has one cutoff for them and the slab. Atoms count as bonded within 1.22 times the sum of their covalent radii plus 0.1 Å, and hollows of different stacking aren't told apart. Wavenumbers are with the slab held still, so by the reduced mass the stretch of a bond to one of its atoms is too low, by up to about half where that atom is much the lighter.", "search": "The learned potential PET-MAD relaxed 40 starts, which were made by docking it at random sites. It then tried 16 changes to the lowest. Another learned potential relaxed 48 more starts. DFT relaxed 5 of the proposed structures.", "known_errors": ["Against 9 binding energies of H, O and small molecules on Ru, Rh and Ir, derived from measurements, the mean absolute error was 0.33 eV (29% of the mean size) in rev-vdW-DF2, 0.49 (43%) in r²SCAN+rVV10, 0.33 (29%) in optB88-vdW and 0.29 (25%) in RPBE. In rev-vdW-DF2, all of them were too strong. RPBE's error is mostly that of NH₃ and two alkanes, which it binds too weakly or not at all. In rev-vdW-DF2, 7 differences between them of over 0.2 eV (0.61 on average) were 25% off, and 100% had the right sign. So rev-vdW-DF2 missed our pass mark (0.2 eV and 25%, with differences under 50% off and 85% right in sign). Trends between faces are barely tested. No measured case had a halogen, a precursor or a large ligand, or was on Mo or a compound.", "No measured case had B, Si, P, a bare cluster or a C–C scission, and the error in an energy of formation grows with each atom.", "A random 75 early fragments were searched again, about three times as hard and from another seed. In rev-vdW-DF2 that found a state over 0.1 eV lower (3% of a mean formation energy) in 6 of them, by at most 0.8 eV. The larger ones among them had had about 50 to 65 starts on PET-MAD, where later ones have 112."], "formation_energy_eV": {"reaction": "2 PH3(g) → P2* + 3 H2(g)", "rev-vdW-DF2": -2.15, "r²SCAN+rVV10": -2.15, "optB88-vdW": -1.98, "RPBE": -1.4, "range": "0.75 eV, 39% of their mean size (0.17 eV without RPBE)", "signs": "agree"}, "formation_energy_per_atom_eV": {"rev-vdW-DF2": -1.07, "r²SCAN+rVV10": -1.08, "optB88-vdW": -0.99, "RPBE": -0.7}, "in_rev-vdW-DF2": {"bonded": "P to 2 Ir and 1 Si (×2)", "bonds_to_the_slab_Å": {"P1–Ir(s)": [2.37, 2.41], "P1–Si(s)": [2.77], "P2–Ir(s)": [2.35, 2.37], "P2–Si(s)": [2.84]}, "own_bonds_Å": {"P1–P2": 2.31}, "bader_charge_e": 0.05, "bader_charges_e": {"P1": -0.01, "P2": 0.06}, "work_function_eV": {"clean": 4.95, "with_it": 4.95}, "d_band_centre_of_the_bonded_atoms_when_clean_eV": -2.11, "largest_move_of_a_slab_atom_Å": 0.34, "wavenumbers_cm-1": "154 214 240 301 312 330", "poses_and_their_eV_above_it_on_the_structures_mesh": [["P to 2 Ir and 1 Si (×2)", 0.0], ["P to 2 Ir and 1 Si (×2)", 0.26], ["P to 1 Ir and 1 Si; P to 2 Ir and 1 Si", 0.28], ["P to 1 Ir and 1 Si (×2)", 0.57]], "structure_Å": "P1 0.00 0.00 1.30; P2 -1.13 -2.01 1.27; Ir(s) -0.45 1.31 -0.67; Ir(s) 1.58 -0.57 -0.37; Si(s) -2.43 0.16 -0.02; Ir(s) -0.01 -3.10 -0.49; Ir(s) -2.62 -2.17 -0.57"}, "run_times": ["a search for a fragment's poses with the learned potential PET-MAD (98 atoms): 132 s on 16 vCPUs (Intel Xeon).", "relaxations with a learned potential, and not DFT (98 atoms): 6 s on one shared H100.", "rev-vdW-DF2 relaxation of a slab, 6 runs (96 to 98 atoms): 55 to 118 s each on 16 vCPUs (AMD EPYC).", "rev-vdW-DF2 single point on a slab, with a search for lower electronic states, 3 runs (96 to 98 atoms): 24 to 244 s each on 16 vCPUs (AMD EPYC).", "r²SCAN+rVV10 single point on a slab, with a search for lower electronic states, 2 runs (96 to 98 atoms): 126 to 347 s each on 16 vCPUs (AMD EPYC, Intel Xeon).", "optB88-vdW single point on a slab, with a search for lower electronic states, 2 runs (96 to 98 atoms): 24 to 46 s each on 16 vCPUs (AMD EPYC, Intel Xeon).", "RPBE single point on a slab, with a search for lower electronic states, 2 runs (96 to 98 atoms): 22 to 25 s each on 16 vCPUs (AMD EPYC).", "rev-vdW-DF2 force constants of an adsorbate by finite differences in the DFT code (98 atoms): 241 s on 16 vCPUs (AMD EPYC)."]}